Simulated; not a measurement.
{"formula": "Ti4ON3", "space_group": "Pm-3m", "property": "dilute substitutional solute", "of": {"solute": "Sb"}, "method": {"name": "r²SCAN supercell, relaxed in a fixed cell and corrected for its strain", "program": "dft", "known_error": "In pure non-magnetic metals, plain r²SCAN missed 22 measured heats of solution by 0.13 eV on average and up to 0.5, 32 changes of volume by 0.6 Å³ and up to 3.8, with transition metals' the worst, and 18 bindings with a vacancy by 0.07 eV and up to 0.2, and all three heats at saturation were 0.3 to 0.7 eV too high; no compound was checked."}, "notes": ["One atom of Sb took the place of one of Ti or N or O in a supercell of 72 atoms that repeats every 9.5 Å, and the atoms were relaxed in the fixed cell. Each of four unlike sites was calculated.", "No site between the atoms was calculated. Each relaxation kept its starting symmetry, so a lower form with less would have been missed. Zero-point motion and the entropy of vibrations are left out.", "An element's sites are numbered in the order in which the structure lists them."], "values": {"replaces": "Ti", "site": ["Ti", "1a", 0, 0, 0], "heat_of_solution_from_its_element_eV": 7.22, "chemical_potential_of_the_replaced_atom_for_that_heat_from_its_element_eV": -1.0, "heat_of_solution_at_saturation_eV": 7.35, "change_of_volume_Å3_per_solute_atom": 8.7}, "structure": {"cell": {"a": 4.238}, "sites": [["Ti", "1a", 0, 0, 0], ["Ti", "3c", 0, 0.5, 0.5], ["O", "1b", 0.5, 0.5, 0.5], ["N", "3d", 0.5, 0, 0]], "relaxed_in": "r²SCAN", "starting_structure": "an ordered model of a disordered alloy, made by putting other elements into a structure from the Materials Project or the Crystallography Open Database and relaxing it with the learned potential PET-OMat"}, "ground_state": {"method": "r²SCAN", "program": "dft", "energy_above_hull_meV_per_atom": 59, "magnetic_order": "none"}, "notes_on_the_results": {"notes": ["Its heat of solution on Ti1 is 7.22 eV, counted from rhombohedral Sb (space group R-3m). That is for the growth of the host that favours the solute most, with a chemical potential, counted from the element at 0 K, of −1.00 eV for Ti, in equilibrium with solid TiN from the Materials Project and solid Ti₂O₃ from the Materials Project. It would be 7.40 eV on N, 7.46 eV on Ti2 and 8.08 eV on O, in the growth that favours each. So those differences aren't site preferences. In a growth in which the host is poorest in Ti, the Sb prefers the site of Ti1 to that of N by 0.22 eV. In a growth in which the host is poorest in N, the Sb prefers the site of Ti1 to that of N by 0.15 eV. In a growth in which the host is poorest in O, the Sb prefers the site of Ti1 to that of N by 0.15 eV. At saturation the heat on Ti1 is 7.35 eV, with chemical potentials, counted from the elements at 0 K, of −0.13 eV for Sb and −1.00 eV for Ti, in equilibrium with solid TiN from the Materials Project, solid Ti₂O₃ from the Materials Project and solid TiSb from the Materials Project. The higher that is, the less dissolves. The host lies 59 meV per atom above its competing phases, which set the chemical potentials. Its own atoms' are on average that much higher, and one element's may be several times that, which would shift the heats.", "Relaxing moves the nearest atoms: 6 N by under 0.01 Å on average. By the cell's stress and the host's bulk modulus, each atom of Sb would swell the crystal by 8.7 Å³, or 91% of a mean atom's volume. For the fixed cell's strain, 0.06 eV has been taken off its energy there. For so large a misfit, larger cells changed the heats by up to 0.2 eV in our tests. No moment was put on the solute."]}, "run_times": {"this_property": ["Choice of a supercell: 2 s on 16 vCPUs (Intel Xeon).", "r²SCAN single point, 11 runs: from 21 s (8 atoms, 1,944 k-points) to 3.6 min (72 atoms, 6×6×6 k-mesh) on 16 vCPUs (AMD EPYC), summing to 14 min.", "r²SCAN relaxation in a fixed cell, 8 runs (72 atoms, 3×3×3 k-mesh): from 22 s (5 steps) to 67 s (8 steps) on 16 vCPUs (AMD EPYC), summing to 5.5 min.", "Together these used 5.1 vCPU-hours.", "Its runs, timed or not, include those on the perfect crystal, but not any shared ones behind its elements' energies and its competing phases."]}}